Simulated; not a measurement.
{"formula": "AgNiPd2O6", "space_group": "C2/m", "property": "plasma frequency and Fermi velocity", "method": {"name": "r²SCAN+U (U = 2.4 eV on Ni)", "program": "The DFT code and BoltzTraP2 26.3.1", "known_error": "In our tests on 28 metals, its plasma frequencies missed the measured ones by 13% in the median and were mostly too high, most of all in the magnets Fe and FeSn, at 1.7 and 2.6 times the measured."}, "notes": ["BoltzTraP2 interpolated the bands from 1208 irreducible k-points. The sums over the Fermi surface are at 300 K, without spin–orbit coupling. The plasma frequency is Drude's, unscreened. All electrons are taken to have one mean free path λ, which isn't calculated. Correlations that make electrons heavier are left out.", "These figures depend on the U, and this method can leave a real Mott insulator metallic.", "These are the figures of the magnetic order that is given, and can change much with that order.", "The remaining notes are on the crystal's structure and ground state.", "r²SCAN+U can choose the wrong magnetic order, or give one to a crystal that really has none."], "caution": "Some of these results are doubtful; see the notes after them.", "values": {"plasma_frequency_eV": 0.26, "rms_fermi_velocity_1e5_m_per_s": 1.11, "resistivity_times_mean_free_path_1e-16_ohm_m2": 921, "lowest_plasma_frequency_eV": 0.24, "highest_plasma_frequency_eV": 0.27, "resistivity_times_mean_free_path_along_best_axis_1e-16_ohm_m2": 860, "resistivity_times_mean_free_path_along_worst_axis_1e-16_ohm_m2": null, "spin_polarisation_of_current_percent": 100}, "structure": {"cell": {"a": 5.223, "b": 8.906, "c": 5.915, "beta": 106.85}, "sites": [["Ag", "2a", 0, 0, 0], ["Ni", "2d", 0, 0.5, 0.5], ["Pd", "4h", 0, 0.1668, 0.5], ["O", "4i", 0.2089, 0, 0.6897], ["O", "8j", 0.2215, 0.3427, 0.6727]], "relaxed_in": "r²SCAN+U (U = 2.4 eV on Ni)", "starting_structure": "a calculated one, made by putting other elements into a structure from the Materials Project or the Crystallography Open Database and relaxing it with the learned potential PET-OMat"}, "ground_state": {"method": "r²SCAN+U", "program": "dft", "energy_above_hull_meV_per_atom": 54, "magnetic_order": "ferromagnetic", "kind_of_order_is_decided_in_this_method": false}, "notes_on_the_results": {"notes": ["The plasma frequency is 0.27 eV at 6° from [101], 0.26 along [10−1] and 0.24 along b, with a root mean square of 0.26.", "The resistivity times λ is 860 × 10⁻¹⁶ Ω m² at 16° from c, 903 at 16° from the normal to the bc plane and 1000 along b, with a harmonic mean of 921. A product of over 999 isn't given as a value, since it is only rough, and the k-mesh's noise can make it far too low.", "The mean plasma frequency is 0.26 eV for the majority spin and 0.00 eV for the minority spin, which add in squares. In these sums the two spins have 0.03 and 0.00 states per eV and atom. With one relaxation time, the current's spin polarisation is 100%, in favour of the majority spin.", "In this method it has few carriers, whose number rests on a slight overlap of the bands, so these figures are only rough.", "The remaining notes are on the crystal's structure and ground state.", "The magnetic order is undecided, since the lowest states are too close to rank with confidence.", "The gap depends on the order: in r²SCAN+U and on the same k-points, another state, with opposed spins and no net moment, has a gap of 0.40 eV.", "The crystal comes out as a metal with its U, which suits insulators: a U favours moments, and an order of charges or orbitals that would open a gap can be missed."]}, "run_times": {"this_property": ["r²SCAN+U single point with band energies, 6 runs (10 atoms, 720 k-points, spin-polarised): from 25 s (bands at 160 k-points) to 52 s (bands at 604 k-points) on 16 vCPUs, summing to 3.7 min.", "BoltzTraP2, band interpolation and Boltzmann transport, 3 runs (10 atoms, 3 bands): from 3 s (160 irreducible k-points) to 8 s (1,208 irreducible k-points) on 4 vCPUs (AMD EPYC), summing to 14 s.", "Together these used 60 vCPU-minutes."]}}